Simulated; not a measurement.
{"formula": "Tm3B5O12", "space_group": "Pmna", "property": "orbital make-up of the electronic states", "method": {"name": "r²SCAN, with Löwdin's projections of the states", "program": "our DFT code", "known_error": "In our tests on 61 crystals, our DFT code and VASP agreed within 0.05 eV on a centre and 1 point on a share nine times in ten, but another choice of orbitals often changes a share by 10 to 60% of itself, and typically moves a centre by 0.1 eV, or by 0.3 for an early metal's d and 0.7 for a metal's p."}, "notes": ["Our DFT code projects the states on free atoms' orbitals, made orthogonal by Löwdin's method, and our own script averages over energy, so counts and shares are approximate.", "A shell's centre is the mean energy of the middle 80% of its filled states, over all its element's atoms, and its marks are the means around their 10% and 90% points. Its count includes its share of the bonds, so a formally empty shell has one too.", "What a shell has below the lowest energy that is counted, as in the 2s bands of N, O and F, is left out, so its count can be short.", "Energies are from the valence-band top, and states are counted down to −12 eV. A shell may have gaps between its marks, so its centre is a mean and needn't be a level. Weight in a distant band can pull a mark far out, and the centre too.", "The shares of the highest filled and the lowest empty state are means over any states that are degenerate with them. Those within 0.3 eV can differ, since a flatter band nearby can outweigh that state.", "The rest of the states lies in shells that aren't named, such as most elements' outer s, or in no orbital, as between the atoms. Most metals' empty p shells aren't projected on, so their neighbours' counts and shares take in part of that weight.", "The d shell of Tm is wide enough to take in part of the neighbours' states, so its weight in the filled states can be too high.", "The remaining notes are on the crystal's structure and ground state.", "The measured crystal that matches it was made under high pressure, and may be only metastable at normal pressure.", "Tm is calculated as trivalent, with its 4f electrons held in the core, so their moment and levels are left out. Its PAW file is pslibrary's, regenerated with an added f projector that was set by agreement with VASP.", "Tm's empty 4f level may really lie below the conduction band, and narrow the gap.", "The gap in r²SCAN is usually too narrow, unless a real 4f level lies inside it."], "values": {"filled_shells": {"Tm 5d": {"electrons_per_atom": 1.2, "centre_eV": -3.19, "lower_mark_eV": -6.2, "upper_mark_eV": -1.1}, "B 2p": {"electrons_per_atom": 1.0, "centre_eV": -5.47, "lower_mark_eV": -7.9, "upper_mark_eV": -3.3}, "O 2p": {"electrons_per_atom": 4.9, "centre_eV": -3.12, "lower_mark_eV": -6.8, "upper_mark_eV": -0.7}}, "shares_within_0.3_eV_of_the_valence_band_top_percent": {"O 2p": 94, "Tm 5d": 3, "B 2p": 1, "the rest": 2}, "shares_within_0.3_eV_of_the_conduction_band_bottom_percent": {"Tm 5d": 77, "O 2p": 8, "B 2p": 2, "the rest": 13}, "shares_of_the_highest_filled_state_percent": {"O 2p": 95, "Tm 5d": 2, "B 2p": 1, "the rest": 2}, "shares_of_the_lowest_empty_state_percent": {"Tm 5d": 69, "O 2p": 7, "B 2p": 2, "the rest": 22}}, "structure": {"cell": {"a": 12.742, "b": 4.57, "c": 12.422}, "sites": [["Tm", "4e", 0.1323, 0, 0], ["Tm", "8i", 0.1354, -0.0019, 0.3065], ["B", "4f", 0.3384, 0.5, 0], ["B", "4h", 0, 0.4568, 0.6263], ["B", "4h", 0, 0.4625, 0.8505], ["B", "8i", 0.2019, 0.4678, 0.1509], ["O", "4g", 0.25, 0.3403, 0.25], ["O", "4h", 0, 0.2417, 0.93], ["O", "4h", 0, 0.2401, 0.3602], ["O", "4h", 0, 0.3035, 0.7385], ["O", "8i", 0.095, 0.3394, 0.1452], ["O", "8i", 0.0959, 0.3347, 0.5742], ["O", "8i", 0.2042, 0.2212, 0.8483], ["O", "8i", 0.2332, 0.3087, 0.4356]], "relaxed_in": "r²SCAN", "starting_structure": "a measured one from the Crystallography Open Database"}, "ground_state": {"method": "r²SCAN", "program": "our DFT code", "energy_above_hull_meV_per_atom": 5, "magnetic_order_without_4f_moments": "none"}, "run_times": {"this_property": ["Our DFT code, r²SCAN single point with density of states (80 atoms, 54 k-points, 300-point k-mesh for the density of states): 3.2 min on 16 vCPUs (AMD EPYC)."]}}